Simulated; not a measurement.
{"formula": "Tl4PbTe3", "space_group": "I4/mcm", "property": "relaxed structure and ground state", "method": {"name": "r²SCAN-L", "program": "VASP 6.6.1", "in_general": "The crystal is relaxed with density functional theory in VASP, a plane-wave PAW code, using r²SCAN-L, a meta-GGA functional that takes the density's Laplacian in place of the orbitals' kinetic energy, with spin. DFT starts from a learned potential's guess (PET-MAD or PET-OMat) where that lies near the starting structure, and from the starting structure too where the guess goes far. A few collinear magnetic orders are tried wherever a moment survives, and the relaxation keeps the starting symmetry unless such an order lowers it. All this is at 0 K, for perfectly ordered crystals, without zero-point energy, spin–orbit coupling, a Hubbard U or long-range dispersion forces. VASP gives the energies, forces and stresses, and our own optimiser moves the atoms and the cell, with the stress corrected for the finite cutoff. With moments it converges badly in VASP at these settings. In our tests on 16 small magnets a tenth of its runs failed, and only four crystals had a result after four or more hours on 16 CPUs. Four elements that it doesn't take here converged in it to energies that seem too low by over 0.1 eV per atom, and a compound could do the same.", "caveats": ["Spin–orbit coupling, which is left out, may narrow or close this gap. In our tests on 186 insulators with lead, pooled over methods from PBE and r²SCAN to hybrids and G₀W₀, it took 0.3 eV off the gap in the median, and up to 1.4.", "In our tests this functional took one or more elements, which it isn't run on, to energies that seem too low by over 0.1 eV per atom. A compound could do the same."]}, "structure": {"cell": {"a": 9.005, "c": 13.411}, "sites": [["Tl", "16l", 0.1464, 0.6464, 0.1585], ["Pb", "4c", 0, 0, 0], ["Te", "4a", 0, 0, 0.25], ["Te", "8h", 0.3346, 0.8346, 0]], "relaxed_in": "r²SCAN-L", "starting_structure": "a measured one from the Crystallography Open Database", "before_relaxation": {"space_group": "I4/mcm", "cell": {"a": 8.849, "c": 13.059}, "sites": [["Tl", "16l", 0.1476, 0.6476, 0.162], ["Pb", "4c", 0, 0, 0], ["Te", "4a", 0, 0, 0.25], ["Te", "8h", 0.336, 0.836, 0]]}}, "values": {"volume_Å3_per_atom": 33.98, "density_g_per_cm3": 8.6, "formation_energy_eV_per_atom": -0.419, "band_gap_eV": 0.51, "least_direct_gap_eV": 0.51, "magnetic_order": "none"}, "measured": ["Measured at an unlisted temperature: a = 8.849 Å and c = 13.059 Å (Inorganic Materials (USSR) 24, 1265, 1988; COD 1539243). The relaxed volume is 6.3% larger. In the measured cell, the relaxed fractional coordinates put every atom within 0.05 Å of its measured place."], "notes_on_the_results": {"notes": ["Relaxed Tl₄PbTe₃: space group I4/mcm, 16 atoms in the primitive cell, 33.98 Å³ per atom, 8.60 g/cm³", "Neighbours: Tl has 5 Te (1 at 3.20, 2 at 3.53 and 2 at 3.66 Å) and 4 Tl (3 at 3.60 and 1 at 3.73 Å). Pb has 6 Te (2 at 3.35 and 4 at 3.36 Å) [PbTe₆ octahedron]. Te1 has 2 Pb at 3.35 Å and 8 Tl at 3.66 Å. Te2 has 6 Tl (2 at 3.20 and 4 at 3.53 Å) and 2 Pb at 3.36 Å.", "Formation energy: −0.419 eV per atom, from hcp Tl (space group P6_3/mmc), fcc Pb (space group Fm-3m) and trigonal Te (space group P3_121).", "Magnetism: no moments survive from a start with parallel spins.", "Band gap (r²SCAN-L): 0.51 eV, direct, at Γ. Spin–orbit coupling, which is left out, may narrow or close this gap. In our tests on 186 insulators with lead, pooled over methods from PBE and r²SCAN to hybrids and G₀W₀, it took 0.3 eV off the gap in the median, and up to 1.4."]}, "run_times": {"this_calculation": ["VASP, r²SCAN-L single point (16 atoms, 2×2×2 k-mesh, spin-polarised, light settings): 7.4 min on 4 vCPUs (Intel Xeon).", "The learned potential PET-OMat, finite-difference Hessian to precondition DFT's relaxation, 2 runs (16 atoms): 9 to 11 s each on 4 vCPUs.", "VASP, r²SCAN-L relaxation, 2 runs (16 atoms): 20 min (75 k-points, 3 steps) and 30 min (3×3×3 k-mesh, 4 steps) on 16 vCPUs (AMD EPYC).", "VASP, r²SCAN-L single point with band energies (16 atoms, 75 k-points, bands at 45 k-points): 14 min on 16 vCPUs (AMD EPYC).", "Together these used 17 vCPU-hours."]}}